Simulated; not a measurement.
{"property": "binding of a point defect to a dislocation", "host": "GaN", "host_structure": "wurtzite", "dislocation": "perfect basal screw dislocation", "burgers_vector": "1/3⟨11-20⟩, 3.18 Å long", "line": "⟨11-20⟩", "form": "shuffle set, in the middle of a six-membered ring (rings as seen along the line)", "defect": "Se in place of N", "series": ["Substitutes for N, and its vacancy, at the perfect basal screw dislocation (shuffle set) in GaN, by defect", "Se in place of N at the dislocations of GaN, by dislocation"], "definition": "The defect's energy in the perfect crystal less that at its best place found at the core, each over the same cell without it, so that a positive value means attraction. The defect is defined by the atoms added and removed, and may take any shape. The main value has the Fermi level at the middle of each method's own gap, and on each side the charge that HSE06 makes stable there, among those found. The cores' own bands keep their filling.", "cell": "A periodic cell of 576 atoms, 12.7 Å long along the line, has two straight dislocations of opposite sign. Each lies 16 Å from the nearest other, and the cell was strained to cancel its mean stress, except along the line. They were begun undissociated, and the cell is too small for widely split partials. One dislocation takes the defect.", "method": "Plane-wave PAW DFT in our DFT code, at 0 K, with no vibrations or spin–orbit coupling. Every run has a cutoff of 330 eV (the middle of its fade, and below the program's default for many elements) and Gaussian smearing of 0.01 eV. r²SCAN relaxed the structures, at its own lattice. The values in HSE06 and a dielectric-dependent r²SCAN hybrid (18.4% exact exchange, which is 1/ε∞ in r²SCAN) are single points on those. Each supercell's energy follows our DFT code's search for lower electronic states, magnetic ones included. The reference is a perfect supercell of 576 atoms with the same length along the line. Forces are under 0.02 eV/Å, at the k-point (¼, ¼, ¼). Charged cells have Kumagai and Oba's correction, with r²SCAN's static permittivity (a mean of 9.9), and the two cells are aligned by the potential at the atoms farthest from the cores. A charge counts only where our own test finds its carriers bound to the defect, and not spread through the cell or along a core. A carrier that only a hybrid's own relaxation would trap is missed.", "search": "At the core the learned potential PET-MAD made 58 relaxations, from unlike sites and from random leaps. At each charge of the main search another learned potential relaxed 37 starts. DFT relaxed 8 structures: the lowest of those and some sites picked for their strain or bonding, and at other charges its own lowest. The perfect crystal was searched likewise, with 3 in DFT.", "known_errors": "This kind of calculation missed its small check against measurements. In Si, r²SCAN binds neutral O 44% and neutral B 90% more strongly than measured, and neutral Au 53% more weakly, though measurements average over sites. A weaker check of sites, mostly against images of nitride alloys, passed with 9 of 10: in eight cases in GaN, AlN and diamond (four from one experiment) r²SCAN puts the solute on the observed side of the core, as its size alone would, and in GaN it picks the dislocation that gathers more Al, but not the one that gathers more Mg. Binding energies in other hosts, and the charge levels, are unchecked. In 15 repeats, a cell with 1.8 times the atoms changed r²SCAN's binding by 0.025 eV (3%) on average, and by up to 0.08 eV (20%) for a charged dopant in GaAs. In 5, a longer line changed it by 0.016 eV (1%) on average. In 29 random cases, two searches from different seeds, one twice as wide and neither with exchanges of atoms, gave main values within 0.05 eV in 25. For a vacancy and an interstitial in SiC they differed by 0.6 and 0.7 eV (19 and 66%). In 6 cases the energy at some charge differed by over 0.1 eV, so the other charges and the levels are less sure. On 67 bindings in 14 semiconductors, r²SCAN in VASP differed by 0.024 eV (2%) on average, and at most by 0.18 eV (43%), for Cu in InP. That leaves out five in which VASP ended in another spin state, and those in which it gave no value. In 58 tests of r²SCAN, PBEsol and RPBE on small cells, these settings gave forces within 0.5% of those at 600 eV with the default cores.", "charge": {"at_the_core": 1, "in_the_perfect_crystal": 1}, "binding_energy_eV": {"r²SCAN": 1.14, "HSE06": 1.2, "dielectric-dependent r²SCAN hybrid": 1.2}, "agreement": "All find attraction. They span 0.06 eV, or 5% of their mean size.", "by_charge": {"+1": {"r²SCAN at the core": "4 Ga + 1 N at 2.37–2.92 Å, 0.0 μB", "r²SCAN in the perfect crystal": "4 Ga at 2.32–2.34 Å, 0.0 μB", "binding_eV": {"r²SCAN": 1.14, "HSE06": 1.2}}, "0": {"r²SCAN at the core": "leaves electrons in a band", "r²SCAN in the perfect crystal": "leaves electrons in a band"}}, "charge_levels": {"about": "Transitions between the charges that count, in eV above the perfect crystal's valence edge, so with no shallow, hydrogen-like ones. HSE06 has only the charges that r²SCAN makes stable in or near its gap, at the core or in the crystal. The core's are given only within the window in which the clean core stays neutral, as judged by the clean array's bands and by opening a bond to trap two carriers, with like trials of one. Here it's narrowed by a deeper trap, which separate runs found by relaxing a guest's charged form without the guest.", "r²SCAN": {"crystal's_gap": 2.37, "in_the_perfect_crystal": "none found", "window": [0.16, 2.15], "at_the_core": "none found", "binding_eV_with_the_Fermi_level_at_the_window's_ends": [1.14, 1.14]}, "HSE06": {"crystal's_gap": 3.21, "in_the_perfect_crystal": "none found", "window": [0.24, 2.98], "at_the_core": "none found", "binding_eV_with_the_Fermi_level_at_the_window's_ends": [1.2, 1.2]}}, "by_place": {"about": "r²SCAN's binding at each unlike place that it relaxed, with the charge +1 there and in the perfect crystal.", "columns": ["x from the core's middle (Å)", "y", "the clean site's volume (% over the crystal's)", "nearest atoms", "binding (eV)"], "rows": [[0.9, 1.1, 3.2, "4 Ga + 1 N at 2.37–2.92 Å", 1.14], [-0.7, -1.4, 2.6, "4 Ga + 1 N at 2.32–2.88 Å", 1.03], [2.0, -1.4, -1.8, "4 Ga at 2.31–2.41 Å", 0.58], [-9.1, -6.7, -0.1, "4 Ga at 2.32–2.34 Å", 0.02, "between the dislocations"]]}, "structures_in_r²SCAN": {"about": "Of the main states. Atoms are given in Å from the guest, with z along the line, and at the core y normal to (0001). The crystal's nearest neighbours are 1.95 Å apart. A Löwdin charge depends on its basis, and suits only a comparison of the two places.", "clean_core": {"period_ang": 3.18, "in_6.37_ang_of_line": {"rings_of_3_4_5_or_7_atoms": {}, "atoms_without_their_four_usual_neighbours": {}}, "shortest_and_longest_bonds_ang": {"Ga–N": [1.9, 2.14]}, "least_and_greatest_bond_angle_deg": [91, 130]}, "at_the_core": {"ang_from_the_core's_middle": 1.4, "clean_site's_Voronoi_volume_percent_over_the_crystal's": 3.2, "clean_site's_neighbours": {"Ga": 4}, "electron's_potential_energy_at_the_clean_site_over_the_far_atoms'_eV": 0.04, "nearest_atoms": "4 Ga + 1 N at 2.37–2.92 Å", "ang_off_its_site": 0.05, "host_atoms_that_moved_over_0.3_bonds": 0, "Lowdin_charge_e": -0.02, "moment_added_to_the_cell_muB": 0.0, "charge_correction_eV": 0.09, "atoms": ["Se 0.00 0.00 0.00", "Ga 1.17 0.79 1.91", "Ga 1.20 0.77 -1.89", "Ga -2.11 0.79 0.87", "Ga 0.12 -2.28 -0.84", "N -2.83 0.01 -0.71", "N 1.09 -2.63 0.85", "Ga -1.73 0.69 -2.46", "Ga 0.09 -1.93 2.45", "N 1.08 2.65 -1.38", "N 2.90 0.03 1.47", "Ga 0.09 3.24 0.30", "N 0.06 0.02 -3.26", "N 0.04 0.02 3.28", "N -1.78 2.68 0.69", "Ga -2.70 -1.89 -0.06", "N 2.94 0.02 -1.80", "N 1.06 2.69 1.89", "N -1.70 -2.60 -1.51", "N -1.67 -2.53 1.69"]}, "in_the_perfect_crystal": {"nearest_atoms": "4 Ga at 2.32–2.34 Å", "ang_off_its_site": 0.04, "host_atoms_that_moved_over_0.3_bonds": 0, "Lowdin_charge_e": 0.02, "moment_added_to_the_cell_muB": 0.0, "charge_correction_eV": 0.09, "atoms": ["Se 0.00 0.00 0.00", "Ga 1.10 0.80 -1.88", "Ga 1.10 0.80 1.88", "Ga -2.18 0.80 0.00", "Ga 0.01 -2.34 0.00", "N -1.88 -2.63 0.00", "N 0.95 -2.63 1.63", "N 0.95 -2.63 -1.63", "N 0.01 0.04 3.25", "N 0.01 0.04 -3.25", "Ga 0.00 3.26 0.00", "N -2.83 0.04 1.63", "N -2.83 0.04 -1.63", "N 2.83 0.04 1.63", "N 2.83 0.04 -1.63", "N -1.88 2.69 0.00", "N 0.95 2.69 1.63", "N 0.95 2.69 -1.63"]}}, "run_times": ["r²SCAN relaxation of the host alone in the dipole's cell, with a search for lower electronic states, in our DFT code (576 atoms): 417 s on 32 vCPUs (AMD EPYC).", "a search of a defect's sites and shapes, with the learned potential PET-MAD, 2 runs (576 atoms): 363 to 434 s each on 16 vCPUs (AMD EPYC).", "r²SCAN relaxation of the defect in the dipole's cell, with a search for lower electronic states, in our DFT code, 8 runs (576 atoms): 459 to 1,171 s each on 32 vCPUs (AMD EPYC).", "relaxations with a learned potential, and not DFT, 6 runs (576 atoms): 7 to 10 s each on one shared H100.", "HSE06 single point of the defect in the dipole's cell, with a search for lower electronic states, in our DFT code (576 atoms): 71 s on one H200.", "HSE06 single point of the host alone in the dipole's cell, with a search for lower electronic states, in our DFT code (576 atoms): 57 s on one H200.", "r²SCAN relaxation of carriers that the clean core traps, in the dipole's cell, with a search for lower electronic states, in our DFT code, 4 runs (576 atoms): 450 to 2,179 s each on 32 vCPUs (AMD EPYC, Intel Xeon).", "dielectric-dependent r²SCAN hybrid single point of the defect in the dipole's cell, with a search for lower electronic states, in our DFT code (576 atoms): 85 s on one H200.", "dielectric-dependent r²SCAN hybrid single point of the host alone in the dipole's cell, with a search for lower electronic states, in our DFT code (576 atoms): 71 s on one H200.", "r²SCAN relaxation of the host alone in the perfect supercell, with a search for lower electronic states, in our DFT code (576 atoms): 513 s on 32 vCPUs (AMD EPYC).", "r²SCAN relaxation of the defect in the perfect supercell, with a search for lower electronic states, in our DFT code, 3 runs (576 atoms): 442 to 492 s each on 32 vCPUs (AMD EPYC).", "HSE06 single point of the defect in the perfect supercell, with a search for lower electronic states, in our DFT code (576 atoms): 69 s on one H200.", "HSE06 single point of the host alone in the perfect supercell, with a search for lower electronic states, in our DFT code (576 atoms): 57 s on one H200.", "dielectric-dependent r²SCAN hybrid single point of the defect in the perfect supercell, with a search for lower electronic states, in our DFT code (576 atoms): 84 s on one H200.", "dielectric-dependent r²SCAN hybrid single point of the host alone in the perfect supercell, with a search for lower electronic states, in our DFT code (576 atoms): 70 s on one H200."]}